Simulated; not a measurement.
{"conductor": "CoSi2 (fluorite)", "space_group": "Fm-3m (225)", "shape": "a free-standing (110) film", "atoms_in_the_bare_cut's_repeat": "Co10Si20", "nominal_thickness_nm_at_r²SCAN's_lattice": 1.88, "series": ["The (110) films of CoSi2 (fluorite)", "Conductors' bare films of about 1.8 nm in thickness"], "about": "The ballistic conductance counts the channels that are open along the current, with the atoms at rest. It's the most that this perfect periodic structure could pass, with ideal contacts, and isn't a resistivity: a real line conducts far less once it's longer than a mean free path, and roughness can scatter its surface's states most.", "method": "Plane-wave PAW DFT in VASP, in r²SCAN, PBEsol and RPBE, at 450 eV, with the datasets Si and Co, about 15 Å of vacuum and no dipole correction. The structure is r²SCAN's, and in PBEsol and RPBE it's scaled evenly to that method's own bulk volume, without being relaxed again. The self-consistent run, which gives the work function, has a Gaussian smearing of 0.06 eV, and k-points that span 60 Å or more. In its fixed potential we took the bands and their slopes at 108 k-points in r²SCAN. Our own script then continued each level linearly across its cell of that mesh, found the chemical potential at 300 K, and averaged the number of open channels over the electrons' energies. The bulk's values are calculated likewise, along the same direction. The nominal thickness is that of a layer that holds the conductor's atoms at the bulk's mean volume for an atom. The excess energy is at 0 K, over as much of the bulk crystal as its atoms make. 1 fΩ m² is 10⁻¹⁵ Ω m², and one quantum is 77.5 µS.", "structure_found_by": "It's a flat cut through the crystal. It keeps r²SCAN's bulk lattice along its plane, in the shortest repeat. PBEsol relaxed all its atoms, both as cut and from a shaken start with no symmetry. The shaken one ended no lower, to within 9 meV, so r²SCAN then relaxed the other. Longer repeats and other packings weren't searched, so it needn't be the lowest form, and a real film might reconstruct or break up. r²SCAN's relaxation has 0.1 eV of smearing, and k-points that span 40 Å or more. With those it also tried a start with parallel moments and one with mixed signs. No moment of 0.1 μB stayed that lowers the cell by 3 meV, so the final runs start with no spin.", "tests": "Our sums gave free electrons' exact conductance within 1% in one, two and three dimensions, but they can miscount at a node or a small gap, usually upwards, unless the mesh there is very fine. Several metals' bulk conductances are within about 1% of those that a second code, our DFT code, gave by another method, and CoSi's and CuAl2's within 3%. A finer mesh moved most tested bulks' by at most about 1%. In seven films, of Cu, Ru, Mo, NiAl, MoP, CoSi and NbAs, a cutoff of 600 eV, 5 Å more vacuum, denser k-points or a finer mesh for the bands moved r²SCAN's conductance by at most 1.1%, its excess energy by 0.4% and its work function by 0.03 eV (0.7%). ", "lab_check": "The conductance hasn't been checked against measurements. The work functions missed our check, on 24 clean faces of ten elements, in films of 1.5 nm or more, against Derry, Kern and Worth's recommended values (as arXiv:1902.07811 quotes them). On average r²SCAN's were 0.28 eV (5.9%) off, PBEsol's 0.20 eV (4.2%) and RPBE's 0.41 eV (8.7%), mostly too low, where our mark was 5%. Their changes between faces were 38 to 43% off, against a mark of 35%, though about 89% had the right sign.", "results": {"r²SCAN": {"ballistic_conductance_along": {"[1-10]": {"in_quanta_of_2e2_over_h_per_nm_of_width": 16.0, "per_area_of_the_cross_section_per_fOhm_m2": 0.659, "the_bulk's_per_fOhm_m2": 0.799, "over_the_bulk's": 0.825, "quanta_with_the_chemical_potential_shifted_by_eV": {"-0.2": 16.4, "-0.1": 15.8, "+0.1": 16.1, "+0.2": 15.3}, "conductivity_over_the_bulk's_if_all_states_had_one_lifetime": 0.707}, "[001]": {"in_quanta_of_2e2_over_h_per_nm_of_width": 12.2, "per_area_of_the_cross_section_per_fOhm_m2": 0.503, "the_bulk's_per_fOhm_m2": 0.793, "over_the_bulk's": 0.634, "quanta_with_the_chemical_potential_shifted_by_eV": {"-0.2": 12.8, "-0.1": 11.9, "+0.1": 11.8, "+0.2": 12.5}, "conductivity_over_the_bulk's_if_all_states_had_one_lifetime": 0.385}}, "density_of_states_at_the_chemical_potential_per_eV_and_atom_of_the_conductor": 0.348, "the_bulk's_density_of_states": 0.32, "work_function_eV": 4.96, "excess_energy_eV_per_atom": 0.16, "excess_energy_per_nominal_surface_J_m2": 1.93}, "PBEsol": {"lengths_scaled_by": 0.9999, "ballistic_conductance_along": {"[1-10]": {"in_quanta_of_2e2_over_h_per_nm_of_width": 16.3, "per_area_of_the_cross_section_per_fOhm_m2": 0.673, "the_bulk's_per_fOhm_m2": 0.804, "over_the_bulk's": 0.837, "quanta_with_the_chemical_potential_shifted_by_eV": {"-0.2": 16.7, "-0.1": 16.2, "+0.1": 16.1, "+0.2": 15.2}, "conductivity_over_the_bulk's_if_all_states_had_one_lifetime": 0.72}, "[001]": {"in_quanta_of_2e2_over_h_per_nm_of_width": 11.8, "per_area_of_the_cross_section_per_fOhm_m2": 0.486, "the_bulk's_per_fOhm_m2": 0.806, "over_the_bulk's": 0.603, "quanta_with_the_chemical_potential_shifted_by_eV": {"-0.2": 12.6, "-0.1": 11.7, "+0.1": 12.1, "+0.2": 13.1}, "conductivity_over_the_bulk's_if_all_states_had_one_lifetime": 0.356}}, "density_of_states_at_the_chemical_potential_per_eV_and_atom_of_the_conductor": 0.378, "the_bulk's_density_of_states": 0.337, "work_function_eV": 4.95, "excess_energy_eV_per_atom": 0.164, "excess_energy_per_nominal_surface_J_m2": 1.97}, "RPBE": {"lengths_scaled_by": 1.0134, "ballistic_conductance_along": {"[1-10]": {"in_quanta_of_2e2_over_h_per_nm_of_width": 15.9, "per_area_of_the_cross_section_per_fOhm_m2": 0.648, "the_bulk's_per_fOhm_m2": 0.783, "over_the_bulk's": 0.827, "quanta_with_the_chemical_potential_shifted_by_eV": {"-0.2": 16.5, "-0.1": 15.7, "+0.1": 15.7, "+0.2": 15.2}, "conductivity_over_the_bulk's_if_all_states_had_one_lifetime": 0.709}, "[001]": {"in_quanta_of_2e2_over_h_per_nm_of_width": 11.5, "per_area_of_the_cross_section_per_fOhm_m2": 0.469, "the_bulk's_per_fOhm_m2": 0.787, "over_the_bulk's": 0.596, "quanta_with_the_chemical_potential_shifted_by_eV": {"-0.2": 12.5, "-0.1": 11.3, "+0.1": 11.7, "+0.2": 13.1}, "conductivity_over_the_bulk's_if_all_states_had_one_lifetime": 0.354}}, "density_of_states_at_the_chemical_potential_per_eV_and_atom_of_the_conductor": 0.395, "the_bulk's_density_of_states": 0.354, "work_function_eV": 4.75, "excess_energy_eV_per_atom": 0.13, "excess_energy_per_nominal_surface_J_m2": 1.53}}, "agreement_on_the_conductance_per_area": {"[1-10]": {"range_across_methods_as_percent_of_their_mean": 4, "it_is": "below the bulk's in every method"}, "[001]": {"range_across_methods_as_percent_of_their_mean": 7, "it_is": "below the bulk's in every method"}}, "inside_the_film": {"about": "In r²SCAN. The shares of the conductance along [1-10] weigh each state by its projections on the atoms' spheres, which favour d orbitals.", "layers": 10, "spacings_of_the_top_layers_in_the_bulk_and_here_A": [[1.878, 1.83], [1.878, 1.888], [1.878, 1.872]], "percent_of_the_conductance_by_layer_from_the_top": [["CoSi2", 13.0], ["CoSi2", 8.7], ["CoSi2", 8.9], ["CoSi2", 9.7], ["CoSi2", 9.7], ["CoSi2", 9.7], ["CoSi2", 9.7], ["CoSi2", 8.9], ["CoSi2", 8.7], ["CoSi2", 13.0]]}, "structure_in_r²SCAN": {"repeat_A": [[3.757, 0.0, 0.0], [0.0, 5.3132, 0.0]], "currents'_directions": {"[1-10]": [1.0, 0.0, 0.0], "[001]": [0.0, 1.0, 0.0]}, "atoms_A": [["Si", 0.0, 3.971, 7.572], ["Si", 0.0, 1.342, 7.572], ["Co", 1.878, 2.657, 7.476], ["Si", 1.878, 1.339, 9.358], ["Si", 1.878, 3.975, 9.358], ["Co", 0.0, 0.0, 9.393], ["Si", 0.0, 3.975, 11.267], ["Si", 0.0, 1.338, 11.267], ["Co", 1.878, 2.657, 11.241], ["Si", 1.878, 1.328, 13.132], ["Si", 1.878, 3.985, 13.132], ["Co", 0.0, 0.0, 13.127], ["Si", 0.0, 3.985, 15.014], ["Si", 0.0, 1.328, 15.014], ["Co", 1.878, 2.657, 15.011], ["Si", 1.878, 1.328, 16.886], ["Si", 1.878, 3.985, 16.886], ["Co", 0.0, 0.0, 16.889], ["Si", 0.0, 3.984, 18.768], ["Si", 0.0, 1.329, 18.768], ["Co", 1.878, 2.657, 18.773], ["Si", 1.878, 1.318, 20.633], ["Si", 1.878, 3.995, 20.633], ["Co", 0.0, 0.0, 20.659], ["Si", 0.0, 3.995, 22.542], ["Si", 0.0, 1.318, 22.542], ["Co", 1.878, 2.657, 22.507], ["Si", 1.878, 1.315, 24.328], ["Si", 1.878, 3.999, 24.328], ["Co", 0.0, 0.0, 24.424]]}, "run_times": ["r²SCAN relaxation of a bulk crystal, in VASP, 2 runs (3 atoms): 20 to 49 s each on 16 vCPUs (AMD EPYC).", "r²SCAN bands of a bulk crystal, in VASP (3 atoms): 301 s on 32 vCPUs (AMD EPYC).", "PBEsol relaxation of a bulk crystal, in VASP, 2 runs (3 atoms): 12 to 26 s each on 16 vCPUs (AMD EPYC).", "PBEsol bands of a bulk crystal, in VASP (3 atoms): 138 s on 32 vCPUs (AMD EPYC).", "RPBE relaxation of a bulk crystal, in VASP, 2 runs (3 atoms): 9 to 20 s each on 16 vCPUs (AMD EPYC).", "RPBE bands of a bulk crystal, in VASP (3 atoms): 169 s on 32 vCPUs (AMD EPYC).", "PBEsol relaxation of a film, in VASP, 2 runs (30 atoms): 413 to 885 s each on 32 vCPUs (AMD EPYC).", "r²SCAN relaxation of a film, in VASP (30 atoms): 684 s on 32 vCPUs (Intel Xeon).", "r²SCAN single point of a film, in VASP, 2 runs (30 atoms): 1,645 to 2,535 s each on 32 vCPUs (AMD EPYC, Intel Xeon).", "r²SCAN bands of a film, in VASP (30 atoms): 1,553 s on 32 vCPUs (AMD EPYC).", "r²SCAN single point of a bulk crystal, in VASP (3 atoms): 218 s on 16 vCPUs (AMD EPYC).", "PBEsol bands of a film, in VASP (30 atoms): 1,243 s on 32 vCPUs (Intel Xeon).", "PBEsol single point of a bulk crystal, in VASP (3 atoms): 67 s on 16 vCPUs (AMD EPYC).", "RPBE bands of a film, in VASP (30 atoms): 1,780 s on 32 vCPUs (AMD EPYC).", "RPBE single point of a bulk crystal, in VASP (3 atoms): 69 s on 16 vCPUs (AMD EPYC)."]}